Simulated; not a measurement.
{"formula": "Ba4AgBi", "space_group": "C2/c", "property": "orbital make-up of the electronic states", "method": {"name": "r²SCAN, with Löwdin's projections of the states", "program": "our DFT code", "known_error": "In our tests on 61 crystals, our DFT code and VASP agreed within 0.05 eV on a centre and 1 point on a share nine times in ten, but another choice of orbitals often changes a share by 10 to 60% of itself, and typically moves a centre by 0.1 eV, or by 0.3 for an early metal's d and 0.7 for a metal's p."}, "notes": ["Our DFT code projects the states on free atoms' orbitals, made orthogonal by Löwdin's method, and our own script averages over energy, so counts and shares are approximate.", "A shell's centre is the mean energy of the middle 80% of its filled states, over all its element's atoms, and its marks are the means around their 10% and 90% points. Its count includes its share of the bonds, so a formally empty shell has one too.", "Energies are from the Fermi level, and states are counted down to −12 eV, or −17 for Ba 5p, Bi 6s and Bi 6p. A shell may have gaps between its marks, so its centre is a mean and needn't be a level. Weight in a distant band can pull a mark far out, and the centre too.", "Densities of states are of both spins, and are converged to about 5%, except beside narrow peaks and in dips. Those at the Fermi level are averaged over about 0.1 eV, so beside a steep edge they take in its tail.", "The rest of the states lies in shells that aren't named, such as most elements' outer s, or in no orbital, as between the atoms. Most metals' empty p shells aren't projected on, so their neighbours' counts and shares take in part of that weight.", "The empty d shell of Ba is projected on for the shares, and not for the counts.", "The d shell of Ba is wide enough to take in part of the neighbours' states, so its weight at the Fermi level can be too high.", "These states are calculated without spin–orbit coupling, which would split Ba 5p and Bi 6p.", "The remaining notes are on the crystal's structure and ground state.", "r²SCAN can give a metal moments that are too large, or that the real one lacks, and can choose the wrong order."], "values": {"filled_shells": {"Ba 5p": {"electrons_per_atom": 6.0, "centre_eV": -14.74, "lower_mark_eV": -15.0, "upper_mark_eV": -14.5}, "Ag 4d": {"electrons_per_atom": 9.9, "centre_eV": -4.86, "lower_mark_eV": -5.0, "upper_mark_eV": -4.7}, "Bi 6s": {"electrons_per_atom": 1.9, "centre_eV": -10.56, "lower_mark_eV": -10.8, "upper_mark_eV": -10.1}, "Bi 6p": {"electrons_per_atom": 4.9, "centre_eV": -2.11, "lower_mark_eV": -2.6, "upper_mark_eV": -1.4}}, "states_at_the_fermi_level_per_eV_per_atom": 0.7, "mean_states_per_eV_per_atom_in_ranges_from_the_fermi_level": {"−1.5 to 0 eV": 0.44, "−0.3 to 0 eV": 0.7, "0 to 0.3 eV": 0.85, "0 to 1.5 eV": 1.31}, "shares_at_the_fermi_level_percent": {"Ba 5d": 73, "Bi 6p": 4, "Bi 6s": 1, "the rest": 22}, "states_at_the_fermi_level_per_eV_per_atom_of_its_element": {"Ba 5d": 0.77, "Ag 4d": 0.02, "Bi 6s": 0.025, "Bi 6p": 0.17}}, "structure": {"cell": {"a": 11.151, "b": 15.885, "c": 8.214, "beta": 128.18}, "sites": [["Ba", "8f", 0.1268, 0.1878, 0.1101], ["Ba", "8f", 0.2052, 0.4499, 0.2682], ["Ag", "4e", 0, 0.9976, 0.25], ["Bi", "4e", 0, 0.6365, 0.25]], "relaxed_in": "r²SCAN", "starting_structure": "a calculated one from the Alexandria database"}, "ground_state": {"method": "r²SCAN", "program": "our DFT code", "energy_above_hull_meV_per_atom": 81, "magnetic_order": "ferromagnetic"}, "notes_on_the_results": {"notes": ["Within 1.5 eV of the Fermi level the density of states, per eV and atom and averaged over about 0.1 eV, is highest (1.65) at +0.55 eV. Unaveraged, it is under 0.002, as in a gap or a very light band, from about −1.68 to −1.18 eV."]}, "run_times": {"this_property": ["Our DFT code, r²SCAN single point with density of states, 6 runs (12 atoms, 9×9×9 k-mesh for the density of states, spin-polarised): from 5.0 min to 23 min (both of those: 8×8×8 k-mesh) on 16 vCPUs, summing to 74 min.", "Of these, the runs added for the analysis of the shells (methods run: r²SCAN) used 9.7 vCPU-hours.", "Of these, the runs added for the analysis of the Fermi level (methods run: r²SCAN) used 10 vCPU-hours.", "A calculation may also rest on runs that weren't added for it."]}}